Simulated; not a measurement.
{"title": "A matched pair for the selective deposition of Ru: Ru(EtCp)₂, with aniline as the inhibitor, on Ru(0001) and on La₂O₃", "precursor": "Ru(EtCp)₂ [bis(ethylcyclopentadienyl)ruthenium]", "inhibitor": "aniline", "co-reactant": "H₂ [hydrogen]", "series": ["Selective deposition: Ru(EtCp)₂ [bis(ethylcyclopentadienyl)ruthenium], after aniline, on two surfaces. The first is bare Ru(0001), and the second is each member in turn"], "method": "Plane-wave PAW DFT, on periodic slabs. Learned potentials quenched any glass and proposed the poses and paths, and r²SCAN+rVV10 refined the lowest, so it gives the structures, bond lengths and charges. The other functionals' energies are single points on those structures, with hybrids only where the slab has a gap. A lower pose or path may exist, and only a few sorts of first reaction were searched. On a layer those were up to three sorts at what is left of the surface, and one attack on the inhibitor.", "known_errors": "Such calculations failed our test of whether they predict a measured selectivity. A kinetic rule, which we fixed beforehand, turned their energies into a call of growth on one surface, on the other, or with no selectivity. It was right for 22 of 50 published cases (44%), where always saying “no selectivity” is right for 25. Of the 25 selective cases it got 6 and had 3 backwards, and it called 9 of the other 25 selective. Where all the functionals agreed it was right for 19 of 38. On 24 further cases it got 11, as does that same guess. This tests the slabs, the energies and that rule together, and says nothing of any one energy's accuracy. The simpler comparisons of rates that are given here weren't tested themselves, and neither they nor the methods' agreement should be read as a forecast of whether or where a film grows. Each surface is one small, ideal patch, which is taken to stay as it is. A rate is that of the most reactive site that was found, however scarce, so a face with few such sites can seem as reactive as one with many. Steps, grain boundaries, dirt, later reactions, the precursor's decomposition in the gas and the growth of nuclei are left out, so a ratio of first steps' rates isn't a film's selectivity. This method's transition states missed our check against measurements: r²SCAN+rVV10 put 18 of 19, mostly of small molecules on silicon and metals, lower against the gas than experiments do, and was off by 0.38 eV on average (76% of their mean size, or 3.7 decades in a rate at 250 °C), and rev-vdW-DF2 by 0.30 eV (59%). A second check judged r²SCAN+rVV10's mean errors by pass marks that we fixed beforehand. Its measurements are mostly of small molecules, and its desorptions mostly of weakly bound ones, near 200 K. The 55 free-energy barriers to desorption from metals were 22% off, mostly too high, which passes, but is no better than guessing one value for all (rev-vdW-DF2 was 30% off, mostly too low, and misses). Without Au and Ag r²SCAN+rVV10's error is 32%, which would miss. The 31 on bare oxides and graphite were 18% off, which passes (rev-vdW-DF2 was 29% off, and misses). The 20 prefactors of desorption were 1.5 decades off, mostly too high, which only just passes, but is no better than guessing one value for all. The 16 free-energy barriers to a first reaction on metals were 26% off, mostly too low, which misses (rev-vdW-DF2 was 26% off, mostly too low, and misses). The 14 free-energy barriers to a layer's decomposition on metals were 51% off, mostly too high, which misses, and is no better than guessing one value for all (rev-vdW-DF2 was 50% off, and misses). The worst was four times too high, in a perfect layer that left its fragments no free site, and 3 more layers gave no value. The 10 chances that a precursor reacts at a collision were 4.2 decades off, too high in 8, which misses, and is no better than guessing one value for all (rev-vdW-DF2 was 4.0 decades off, too high in 8, and misses). About half of those references are our estimates from the dose that saturates a face, whereas the calculation is for its best site. The 12 chances that H₂ or CH₄ reacts at a collision with a metal were 1.6 decades off, too high in 12, which passes (rev-vdW-DF2 was 1.0 decades off, too high in 10, and passes). The 43 full layers' densities were 27% off, which misses. On metals the outcome was right for 42 of 43 molecules that react on heating, and 18 of 27 that leave whole, which misses. Another 5 of its slowest cases hadn't ended. No rate was checked for a precursor of Mo, Ru or Hf, on a native oxide, or for any precursor on a layer. The La₂O₃ slab isn't in its lowest form. The values here count from the slab as it was prepared, unless they say otherwise. We didn't test whether a state has taken a lower form.", "definitions": "Energies are electronic ones, in eV, with no zero-point term. A binding energy, a top and a reaction energy count from the surface and the molecule apart, and are negative where they lie lower. A reaction's top is its highest saddle, or what stands in for one, and its products may lie higher still. Its barrier is that top above the whole molecule's bound state, as it's given. No barrier was searched between that state and the gas or a path's start, so the desorption barrier is taken as the binding's size. A reaction's values are those of the site where its path was followed, and its product may lie lower at another. A table of the fastest reaction's rates takes each method's own fastest at each temperature. But on a layer each reaction's way in from the gas was followed too, and gives the top where it's the harder step. A layer's loss counts from the intact layer, with any co-reactant apart. It's that of one of the better-held molecules, so a weaker one may go sooner, and the last ones later. A method that has no value for it is given r²SCAN+rVV10's in the fates. Those and the uptakes are a freshly dosed layer's, before any co-reactant. A star marks what is bound to the surface, and ·H a molecule or ligand that has taken up a hydrogen.", "rates": {"about": "Rates are by transition-state theory, from each named method's energies on r²SCAN+rVV10's structures, with a value for each temperature. The spread is the range of the methods' logarithms. rev-vdW-DF2 and optB88-vdW are close kin, so their agreement shows little. Gases are ideal, with their translation, rigid rotation, symmetry number and spin. Calculated vibrations are r²SCAN+rVV10's harmonic ones, of the whole molecule and of the surface's light atoms that it engages. A small imaginary one counts as real, and any under 50 cm⁻¹ is raised to that. Estimated vibrations come from a rule of ours, which turns a gas's rigid motions into soft vibrations and is fitted to calculated ones, so their prefactors are only typical ones. On 919 calculated states, most of them outside that fit, it misses the free energy's thermal part by 12% on average (about 13-fold in a rate at 280 °C), and by far more with bulky ligands, so it's shifted to match a like calculated state where there is one. For a bulky precursor that is bonded or reacting on an insulator's layer, that shift instead comes from fits of ours to how tightly its structure is held, made on about 4,000 calculated states. With each face left out in turn, they miss those states' thermal part by 5% on average (about threefold in a rate at 250 °C). They're less sure in the most crowded states, and at a top that is no saddle. On a conductor's layer the same fits are used, and are less sure, since they were made on insulators. They're corrected there by half of their mean miss on the clean face, for that precursor or else for others. Every site is taken to cover 0.2 nm², to match the calculated one, to ignore its neighbours and to trap each molecule that strikes it while it's empty. Desorption follows from that by detailed balance. “At once” marks a constant over kT/h, about 10¹³ s⁻¹, where this theory fails and no spread is given. A reaction's rate is how fast an unreacted site is converted for good, if that were its only reaction. A product can fall back until its by-product leaves, or until a further step uses it up, which is assumed to take a second. Only the time that a site spends unreacted is counted, so a rate can exceed that step's. A layer's group that leaves as a molecule counts as lost only once it's in the gas. An H atom that splits off an arriving molecule on a metal is assumed not to return. The rate includes the wait for a molecule, so it can't exceed the collisions, and methods that all reach that limit may still differ on the barrier. Tunnelling, other conformers and a weakly bound molecule's free gliding are left out, so the spread isn't the whole error. These are single steps on an ideal face, and not rates of growth.", "celsius": [150, 250, 350], "pressures_Pa": {"precursor": 10, "inhibitor": 100, "co-reactant": 100}}, "surfaces": {"Ru(0001)": {"is": "bare Ru(0001)", "work_function_eV": {"r²SCAN+rVV10": 5.15}}, "La₂O₃": {"is": "hydroxylated hexagonal La₂O₃(0001), with 10.0 OH per nm²", "note": "The ending has many forms. This is the lowest that a search found in this cell, and an adsorbate may bring about a lower one.", "slab's_band_edges_from_the_vacuum_eV": {"r²SCAN+rVV10": {"highest_filled": -4.61, "lowest_empty": -0.85}, "HSE06-D3(BJ)": {"highest_filled": -5.22, "lowest_empty": -0.83}}}}, "precursor_on_the_clean_surfaces": {"Ru(0001)": {"cell": "1.01 nm², 64 atoms before the gas, 3×3 k-points and 510 eV", "doubts": ["Some of these results are doubtful; see the notes after them."], "whole_molecule": {"held_by": "3 bonds between its Ru and the face's Ru and 5 bonds between its C and the face's Ru", "shortest_distances_Å": {"its Ru to the face's Ru": 2.56, "its C to the face's Ru": 2.14}, "its_most_stretched_bond": "Ru–C, by 114%", "bader_charge_of_the_bound_molecule_e": -0.38, "binding_energy_eV": {"r²SCAN+rVV10": -3.15, "rev-vdW-DF2": -2.7, "optB88-vdW": -2.62, "spread": "0.53 eV (17%)"}, "vibrations": "calculated", "desorption": {"log10_prefactor_per_second_at_250_C": 18.1, "log10_rate_constant_per_second": {"r²SCAN+rVV10": [-20.3, -13.0, -8.0], "rev-vdW-DF2": [-15.0, -8.6, -4.3], "optB88-vdW": [-14.0, -7.9, -3.7], "spread": [6.3, 5.1, 4.3]}}}, "fastest_reaction_by_r²SCAN+rVV10_at_250_C": {"equation": "Ru(EtCp)₂ → C₁₄H₁₇Ru* + H*, by C–H scission", "doubts": ["Its top is the highest structure on the lowest way through all that DFT's search calculated, and may be no true saddle.", "Some of these results are doubtful; see the notes after them."], "sort": "scission of one of its C–H bonds", "lengths_at_its_top_Å": {"C–H, parting": 1.44}, "bader_charge_of_the_gas's_atoms_at_its_end_e": -0.59, "reaction_energy_eV": {"r²SCAN+rVV10": -3.94, "rev-vdW-DF2": -3.44, "optB88-vdW": -3.31, "spread": "0.63 eV (16%)"}, "vibrations": "calculated", "log10_prefactor_per_second_at_250_C": 13.0, "notes_on_the_results": {"doubts": ["An approximate top stands in for its transition state, so its rate is rough.", "On its path the molecule comes near its periodic image, so the values include that contact."]}}, "other_reactions": [{"equation": "Ru(EtCp)₂ → Ru(EtCp)* + EtCp*", "no_result": "DFT followed it, but its top, its product or its rate was unsound, so its values are left out. As calculated it wasn't clearly faster than those that are given, though it might be."}], "notes_on_the_results": {"doubts": ["The bound molecule comes within 2.3 Å of its periodic image, so its energy includes that contact.", "The bound molecule has a bond far longer than in the gas (Ru–C, by 114%), so it's only loosely called whole. Its binding, and the barriers that count from it, are those of a molecule that has already opened or partly come apart."]}}, "La₂O₃": {"cell": "1.20 nm², 108 atoms before the gas, 1×1 k-points and 540 eV", "whole_molecule": {"held_by": "no bond or hydrogen bond, going by distances", "shortest_distances_Å": {"its H to the face's La": 2.89}, "bader_charge_of_the_bound_molecule_e": -0.01, "binding_energy_eV": {"r²SCAN+rVV10": -1.0, "rev-vdW-DF2": -0.81, "optB88-vdW": -1.09, "HSE06-D3(BJ)": -1.25, "ωB97M-V": -1.03, "spread": "0.44 eV (44%)"}, "vibrations": "calculated", "desorption": {"log10_prefactor_per_second_at_250_C": 17.7, "log10_rate_constant_per_second": {"r²SCAN+rVV10": [7.1, 9.2, 10.5], "rev-vdW-DF2": [9.4, 11.0, 12.0], "optB88-vdW": [6.0, 8.2, 9.7], "HSE06-D3(BJ)": [4.2, 6.8, 8.5], "ωB97M-V": [6.7, 8.8, 10.2], "spread": [5.2, 4.2, 3.5]}}}, "fastest_reaction_by_r²SCAN+rVV10_at_250_C": {"equation": "O–H* + Ru(EtCp)₂ → O–Ru(EtCp)* + EtCpH", "sort": "exchange of its EtCp with the face's O–H", "lengths_at_its_top_Å": {"O–H, parting": 1.37, "H–C, forming": 1.28, "Ru–O, forming": 2.04}, "reaction_energy_with_the_by_product_in_the_gas_eV": {"r²SCAN+rVV10": 1.72, "rev-vdW-DF2": 1.68, "optB88-vdW": 1.41, "HSE06-D3(BJ)": 1.68, "ωB97M-V": 1.93, "spread": "0.52 eV (30%)"}, "desorption_barrier_of_the_by_product_eV": {"r²SCAN+rVV10": 0.84, "rev-vdW-DF2": 0.64, "optB88-vdW": 0.79, "HSE06-D3(BJ)": 0.76, "ωB97M-V": 0.64, "spread": "0.20 eV (24%)"}, "vibrations": "calculated", "log10_prefactor_per_second_at_250_C": 12.3}, "other_reactions": [{"equation": "Ru(EtCp)₂ → Ru(EtCp)* + EtCp*", "doubts": ["Some of these results are doubtful; see the notes after them."], "r²SCAN+rVV10": {"reaction_energy_eV": 1.28}, "notes_on_the_results": {"doubts": ["At 250 °C its product mostly falls back.", "One of its bonds parts where no saddle was located, so its saddle is that of another stage.", "On its path the molecule comes near its periodic image, so the values include that contact.", "Its reaction energy is that of a lower form of the product, to which no way was calculated."]}}]}}, "inhibitor_on_the_clean_surfaces": {"Ru(0001)": {"cell": "1.01 nm², 64 atoms before the gas, 3×3 k-points and 510 eV", "whole_molecule": {"held_by": "3 bonds between its C and the face's Ru and 1 bond between its N and the face's Ru", "shortest_distances_Å": {"its C to the face's Ru": 2.15, "its N to the face's Ru": 2.21}, "its_most_stretched_bond": "C–C, by 4%", "bader_charge_of_the_bound_molecule_e": -0.29, "binding_energy_eV": {"r²SCAN+rVV10": -3.48, "rev-vdW-DF2": -3.03, "optB88-vdW": -2.75, "spread": "0.73 eV (21%)"}, "vibrations": "calculated", "desorption": {"log10_prefactor_per_second_at_250_C": 19.0, "log10_rate_constant_per_second": {"r²SCAN+rVV10": [-22.2, -14.3, -8.9], "rev-vdW-DF2": [-16.8, -10.0, -5.3], "optB88-vdW": [-13.5, -7.2, -3.0], "spread": [8.7, 7.1, 5.9]}}}, "fastest_reaction_by_r²SCAN+rVV10_at_250_C": {"equation": "aniline → NHPh* + H*, by N–H scission", "doubts": ["Some of these results are doubtful; see the notes after them."], "sort": "scission of its N–H bond", "lengths_at_its_top_Å": {"N–H, parting": 1.45}, "bader_charge_of_the_gas's_atoms_at_its_end_e": -1.01, "reaction_energy_eV": {"r²SCAN+rVV10": -3.47, "rev-vdW-DF2": -3.03, "optB88-vdW": -2.73, "spread": "0.74 eV (21%)"}, "vibrations": "calculated and estimated", "log10_prefactor_per_second_at_250_C": 13.3, "notes_on_the_results": {"doubts": ["By r²SCAN+rVV10 at 250 °C its H could return within a second, so its rate holds only if that H is carried off.", "Its reaction energy is that of a lower form of the product, to which no way was calculated."]}}, "other_reactions": [{"equation": "aniline → C₆H₆N* + H*, by C–H scission", "r²SCAN+rVV10": {"reaction_energy_eV": -3.14}}]}, "La₂O₃": {"cell": "1.20 nm², 108 atoms before the gas, 1×1 k-points and 540 eV", "doubts": ["Some of these results are doubtful; see the notes after them."], "whole_molecule": {"held_by": "1 bond between its N and the face's La and 1 hydrogen bond between its H and the face's O", "shortest_distances_Å": {"its N to the face's La": 2.86, "its H to the face's O": 1.85}, "bader_charge_of_the_bound_molecule_e": -0.01, "binding_energy_eV": {"r²SCAN+rVV10": -1.12, "rev-vdW-DF2": -0.91, "optB88-vdW": -1.11, "HSE06-D3(BJ)": -1.3, "ωB97M-V": -1.14, "spread": "0.39 eV (35%)"}, "vibrations": "calculated", "desorption": {"log10_prefactor_per_second_at_250_C": 17.8, "log10_rate_constant_per_second": {"r²SCAN+rVV10": [5.6, 7.9, 9.5], "rev-vdW-DF2": [8.1, 10.0, 11.2], "optB88-vdW": [5.7, 8.0, 9.6], "HSE06-D3(BJ)": [3.5, 6.2, 8.1], "ωB97M-V": [5.3, 7.7, 9.3], "spread": [4.6, 3.8, 3.1]}}}, "fastest_reaction_by_r²SCAN+rVV10_at_250_C": {"equation": "OH* + aniline → NHPh* + H₂O", "sort": "condensation of its N–H with the face's O–H group", "lengths_at_its_top_Å": {"N–H, parting": 1.42, "H–O, forming": 1.12, "La–N, forming": 2.87}, "desorption_barrier_of_the_by_product_eV": {"r²SCAN+rVV10": 1.38, "rev-vdW-DF2": 1.27, "optB88-vdW": 1.32, "HSE06-D3(BJ)": 1.35, "ωB97M-V": 1.28, "spread": "0.11 eV (8%)"}, "vibrations": "calculated", "log10_prefactor_per_second_at_250_C": 12.6}, "other_reactions": [{"equation": "aniline → NHPh* + H*, by N–H scission", "doubts": ["Some of these results are doubtful; see the notes after them."], "r²SCAN+rVV10": {"reaction_energy_eV": -0.76}, "notes_on_the_results": {"doubts": ["At 250 °C its product mostly falls back.", "Its product is only a shoulder just past the saddle, and no settled form of it was found."]}}], "notes_on_the_results": {"doubts": ["The face has rearranged under the bound molecule, in that 2 of its La–O bonds parted. The binding includes that, and no barrier to it was searched for."]}}}, "inhibitor_layers": {"Ru(0001)": {"form": "a layer of C₆H₆N from aniline, held by N–Ru and C–Ru bonds (aniline → C₆H₆N* + ½ H₂)", "molecules_in_the_cell": 3, "molecules_per_nm2": 1.9, "height_Å": 2.6, "bonds_to_the_face": {"N–Ru": {"for_each_molecule": 1.0, "mean_Å": 2.14}, "C–Ru": {"for_each_molecule": 4.7, "mean_Å": 2.28}}, "share_of_the_face_hidden_from_above": 0.74, "widest_opening_from_above_Å": 3.6, "widest_opening_with_one_missing_Å": 6.8, "energy_of_adding_the_first_eV": {"r²SCAN+rVV10": -2.85, "rev-vdW-DF2": -2.47, "optB88-vdW": -2.26, "spread": "0.59 eV (21%)"}, "loss_by_H₂": {"equation": "C₆H₆N* + H₂ → aniline + H*", "doubts": ["Some of these results are doubtful; see the notes after them."], "note": "In r²SCAN+rVV10 its top is crossed far faster than this, and the rate is set by the escape of what leaves.", "reaction_energy_with_the_by_product_adsorbed_eV": {"rev-vdW-DF2": -0.86, "optB88-vdW": -0.77}, "reaction_energy_with_the_by_product_in_the_gas_eV": {"r²SCAN+rVV10": 1.84, "rev-vdW-DF2": 1.58, "optB88-vdW": 1.45, "spread": "0.39 eV (21%)"}, "vibrations": "calculated", "log10_rate_per_molecule_per_second": {"r²SCAN+rVV10": [-14.5, -9.3, -6.3], "rev-vdW-DF2": [-10.7, -6.8, -4.2], "optB88-vdW": [-9.2, -5.6, -3.2], "spread": [5.3, 3.7, 3.1]}, "notes_on_the_results": {"doubts": ["The layer is crowded, in that its weakest molecule gains 0.5 eV less than a lone one in r²SCAN+rVV10. Any one molecule's loss can relieve that, so a fast loss may only thin the layer."]}}}, "La₂O₃": {"form": "a layer of C₆H₆N from aniline, held by N–La bonds, in place of some of the face's OH (aniline + OH* → C₆H₆N* + H₂O)", "doubts": ["Some of these results are doubtful; see the notes after them."], "molecules_in_the_cell": 4, "molecules_per_nm2": 3.3, "height_Å": 4.2, "bonds_to_the_face": {"N–La": {"for_each_molecule": 2.0, "mean_Å": 2.72}, "C–La": {"for_each_molecule": 0.2, "mean_Å": 3.1}}, "hydrogen_bonds": {"its N–H to the face's O": {"for_each_molecule": 0.2, "mean_Å": 2.06}}, "share_of_the_face_hidden_from_above": 0.91, "widest_opening_from_above_Å": 1.4, "widest_opening_with_one_missing_Å": 2.7, "face's_protons_left_in_the_cell": {"O–H": 8}, "energy_of_adding_the_first_eV": {"r²SCAN+rVV10": 0.17, "rev-vdW-DF2": 0.25, "optB88-vdW": 0.14, "HSE06-D3(BJ)": -0.07, "ωB97M-V": 0.16, "spread": "0.32 eV (188%)"}, "loss_by_heat": {"equation": "C₆H₆N* + H* → aniline", "doubts": ["Some of these results are doubtful; see the notes after them."], "reaction_energy_with_the_by_product_in_the_gas_eV": {"r²SCAN+rVV10": 1.44, "rev-vdW-DF2": 1.2, "optB88-vdW": 1.45, "ωB97M-V": 1.7}, "vibrations": "calculated", "log10_rate_per_molecule_per_second": {"r²SCAN+rVV10": [1.8, 5.0, 7.0], "rev-vdW-DF2": [4.7, 7.1, 8.4], "optB88-vdW": [1.7, 4.9, 7.0], "HSE06-D3(BJ)": [0.0, 3.5, 5.8], "ωB97M-V": [-1.3, 2.5, 5.0], "spread": [6.0, 4.6, 3.4]}, "notes_on_the_results": {"doubts": ["Bonds other than its own changed too, and the energies include that.", "The layer is crowded, in that its weakest molecule gains 0.5 eV less than a lone one in r²SCAN+rVV10. Any one molecule's loss can relieve that, so a fast loss may only thin the layer."]}}, "notes_on_the_results": {"doubts": ["At 200 °C, with the inhibitor at 100 Pa and what it gives off at 0.1 Pa, this layer's free energy is about 0.8 eV a cell above that of the clean face, by r²SCAN+rVV10 and a lone molecule's thermal terms. So it would fill only with more of the inhibitor, or less of that gas.", "Its first molecule's energy is +0.17 eV in r²SCAN+rVV10, where the separate calculation of its reactions on the clean face gave +0.62, at another site or in another pose or cell."]}}}, "precursor_on_a_full_layer": {"Ru(0001)": {"cell": "1.57 nm², with 139 atoms in the slab and its layer, 2×2 k-points and a cutoff of 510 eV", "not_searched": ["No further reaction was searched, since in the learned potential the precursor reacts freely with the face itself."], "whole_molecule": {"held_by": "no bond or hydrogen bond, going by distances", "shortest_distances_Å": {"its H to the face's Ru": 2.76}, "height_of_its_Ru_above_the_undisturbed_layer's_highest_heavy_atom_Å": 3.2, "bader_charge_of_the_bound_molecule_e": -0.05, "binding_energy_eV": {"r²SCAN+rVV10": -1.04, "rev-vdW-DF2": -0.87, "optB88-vdW": -1.16, "spread": "0.29 eV (28%)"}, "vibrations": "estimated", "desorption": {"log10_prefactor_per_second_at_250_C": 18.2, "log10_rate_constant_per_second": {"r²SCAN+rVV10": [7.2, 9.3, 10.8], "rev-vdW-DF2": [9.2, 11.0, 12.1], "optB88-vdW": [5.8, 8.2, 9.8], "spread": [3.4, 2.8, 2.3]}}}, "fastest_reaction_by_r²SCAN+rVV10_at_250_C": {"equation": "Ru(EtCp)₂ → C₁₄H₁₇Ru* + H*, by C–H scission", "doubts": ["Some of these results are doubtful; see the notes after them."], "sort": "scission of one of its C–H bonds", "lengths_at_its_top_Å": {"C–H, parting": 1.45}, "reaction_energy_eV": {"r²SCAN+rVV10": -1.58, "rev-vdW-DF2": -1.19, "optB88-vdW": -1.29, "spread": "0.39 eV (25%)"}, "vibrations": "estimated", "log10_prefactor_per_second_at_250_C": 12.8, "notes_on_the_results": {"doubts": ["By r²SCAN+rVV10 at 250 °C its H could return within a second, so its rate holds only if that H is carried off."]}}}, "La₂O₃": {"note": "These take the layer as given, though r²SCAN+rVV10 doesn't show it to stay at 150 or 250 or 350 °C.", "cell": "1.20 nm², with 152 atoms in the slab and its layer, 1×1 k-points and a cutoff of 540 eV", "not_searched": ["The clean face's reaction Ru(EtCp)₂ → Ru(EtCp)* + EtCp* wasn't searched here."], "whole_molecule": {"held_by": "no bond or hydrogen bond, going by distances", "shortest_distances_Å": {"its H to an inhibitor's H": 2.15}, "height_of_its_Ru_above_the_undisturbed_layer's_highest_heavy_atom_Å": 2.4, "bader_charge_of_the_bound_molecule_e": -0.01, "binding_energy_eV": {"r²SCAN+rVV10": -0.79, "rev-vdW-DF2": -0.69, "optB88-vdW": -0.99, "HSE06-D3(BJ)": -0.86, "ωB97M-V": -0.92, "spread": "0.30 eV (38%)"}, "vibrations": "estimated", "desorption": {"log10_prefactor_per_second_at_250_C": 18.2, "log10_rate_constant_per_second": {"r²SCAN+rVV10": [10.2, 11.8, 12.8], "rev-vdW-DF2": [11.3, 12.6, "at once"], "optB88-vdW": [7.7, 9.8, 11.1], "HSE06-D3(BJ)": [9.3, 11.0, 12.2], "ωB97M-V": [8.7, 10.5, 11.7], "spread": [3.6, 2.8, null]}}}}}, "precursor_on_a_layer_with_one_molecule_missing": {"Ru(0001)": {"cell": "1.57 nm², with 126 atoms in the slab and its layer, 2×2 k-points and a cutoff of 510 eV", "not_searched": ["No further reaction was searched, since in the learned potential the precursor reacts freely with the face itself."], "whole_molecule": {"held_by": "bonding of its Ru to the face's Ru and bonding of its C to the face's Ru", "shortest_distances_Å": {"its C to the face's Ru": 2.17, "its Ru to the face's Ru": 2.52}, "height_of_its_Ru_above_the_undisturbed_layer's_highest_heavy_atom_Å": 0.0, "bader_charge_of_the_bound_molecule_e": -0.59, "binding_energy_eV": {"r²SCAN+rVV10": -1.99, "rev-vdW-DF2": -1.62, "optB88-vdW": -1.64, "spread": "0.37 eV (19%)"}, "vibrations": "estimated", "desorption": {"log10_prefactor_per_second_at_250_C": 19.0, "log10_rate_constant_per_second": {"r²SCAN+rVV10": [-4.4, 0.1, 3.1], "rev-vdW-DF2": [0.0, 3.7, 6.1], "optB88-vdW": [-0.2, 3.5, 6.0], "spread": [4.4, 3.6, 3.0]}}}, "fastest_reaction_by_r²SCAN+rVV10_at_250_C": {"equation": "Ru(EtCp)₂ → C₁₄H₁₇Ru* + H*, by C–H scission", "sort": "scission of one of its C–H bonds", "lengths_at_its_top_Å": {"C–H, parting": 1.45}, "reaction_energy_eV": {"r²SCAN+rVV10": -2.4, "rev-vdW-DF2": -1.94, "optB88-vdW": -1.83, "spread": "0.57 eV (24%)"}, "vibrations": "estimated", "log10_prefactor_per_second_at_250_C": 12.6}}, "La₂O₃": {"note": "These take the layer as given, though r²SCAN+rVV10 doesn't show it to stay at 150 or 250 or 350 °C.", "cell": "1.20 nm², with 141 atoms in the slab and its layer, 1×1 k-points and a cutoff of 540 eV", "not_searched": ["The clean face's reaction Ru(EtCp)₂ → Ru(EtCp)* + EtCp* wasn't searched here."], "whole_molecule": {"held_by": "no bond or hydrogen bond, going by distances", "shortest_distances_Å": {"its H to the face's La": 3.35}, "height_of_its_Ru_above_the_undisturbed_layer's_highest_heavy_atom_Å": 0.3, "bader_charge_of_the_bound_molecule_e": -0.01, "binding_energy_eV": {"r²SCAN+rVV10": -0.95, "rev-vdW-DF2": -0.8, "optB88-vdW": -1.15, "HSE06-D3(BJ)": -1.06, "ωB97M-V": -1.14, "spread": "0.35 eV (37%)"}, "vibrations": "estimated", "desorption": {"log10_prefactor_per_second_at_250_C": 18.2, "log10_rate_constant_per_second": {"r²SCAN+rVV10": [8.3, 10.2, 11.5], "rev-vdW-DF2": [10.1, 11.7, 12.7], "optB88-vdW": [5.9, 8.2, 9.8], "HSE06-D3(BJ)": [7.0, 9.1, 10.6], "ωB97M-V": [5.9, 8.3, 9.9], "spread": [4.2, 3.5, 2.9]}}}, "fastest_reaction_by_r²SCAN+rVV10_at_250_C": {"equation": "O–H* + Ru(EtCp)₂ → O–Ru(EtCp)* + EtCpH", "doubts": ["Some of these results are doubtful; see the notes after them."], "sort": "exchange of its EtCp with the face's O–H", "lengths_at_its_top_Å": {"O–H, parting": 1.33, "H–C, forming": 1.31, "Ru–O, forming": 2.06}, "reaction_energy_with_the_by_product_in_the_gas_eV": {"r²SCAN+rVV10": 1.86, "rev-vdW-DF2": 1.84, "optB88-vdW": 1.47, "HSE06-D3(BJ)": 1.97, "ωB97M-V": 1.96, "spread": "0.50 eV (27%)"}, "desorption_barrier_of_the_by_product_eV": {"r²SCAN+rVV10": 0.4, "rev-vdW-DF2": 0.24, "optB88-vdW": 0.43, "HSE06-D3(BJ)": 0.32, "ωB97M-V": 0.28, "spread": "0.19 eV (48%)"}, "vibrations": "estimated", "log10_prefactor_per_second_at_250_C": 11.8, "notes_on_the_results": {"doubts": ["Other bonds changed too, or an inhibitor was pushed up, and the energies include that."]}}}}, "comparison": {"about": "These are calculated steps on ideal slabs, and no forecast of whether or where a film grows, even where the methods agree. A rule that we built on such steps called 22 of 50 published cases of selective deposition rightly (44%), where always saying “no selectivity” gets 25. What follows comes from the same states as the rates above. The precursor's uptake is how often an empty site gains it for at least a second. Where the bound molecule stays that long, every collision is assumed to count, less any that a calculated saddle before that state turns back. Otherwise it's the collisions times the chance of its likeliest reaction that leaves its central atom there. It has a range where a product can fall back or carry that atom off, or where the whole molecule, if it ignored its neighbours, would fill most sites but leaves within a second, as the further step that uses that state up takes a second or no time. Where r²SCAN+rVV10 has a by-product leave within that second, its calculated exit is the further step, and gives no range. By our own criterion the inhibitor stays where a lone molecule takes the layer's form within 100 s at 100 Pa, and then can't return to the gas within a second. A form that loses an H to a metal, or an acidic one to a bare metallic nitride's N or a metal's adsorbed O (whose hop to the metal is assumed), stays instead unless it's over 0.2 eV uphill in free energy, with that H adsorbed or gone as H₂ at 0.1 Pa, and always where we lack the H's energy. The layer is then taken to be complete, unless heat removes one of its molecules, or takes one over the top of a scission on a metal (other than a β hydrogen's), within a second, which may only thin it, and the precursor then has no rate. Nor has it where a form that wouldn't last crosses such a top, or loses one of two fragments other than H, sooner than it returns to the gas. Otherwise, where no form stays the surface is taken to be clean, though a few molecules may still break there, and where only another form does, whose layer wasn't calculated, the precursor has no rate. A layer is full by our own cut-off on what a further molecule gains, and a missing molecule's site is as it was before the inhibitor came. Further bonds, cross-links and reactions of a molecule's leftover ligands are left out, and only a few sorts of loss were searched. A form that has given off a by-product is assumed not to return, though on a hydroxylated oxide it might, by taking a neighbouring OH's proton.", "the_inhibitor's_fate": {"Ru(0001)": {"note": "These leave out its decomposition, which has no calculated rate.", "r²SCAN+rVV10": ["stays unless it decomposes", "stays unless it decomposes", "stays unless it decomposes"], "rev-vdW-DF2": ["stays unless it decomposes", "stays unless it decomposes", "stays unless it decomposes"], "optB88-vdW": ["stays unless it decomposes", "stays unless it decomposes", "stays unless it decomposes"]}, "La₂O₃": {"r²SCAN+rVV10": ["has no known fate (its layer's energies and a lone molecule's disagree)", "thins or decomposes", "thins or decomposes"], "rev-vdW-DF2": ["has no known fate (its layer's energies and a lone molecule's disagree)", "has no known fate (its layer's energies and a lone molecule's disagree)", "thins or decomposes"], "optB88-vdW": ["has no known fate (its layer's energies and a lone molecule's disagree)", "thins or decomposes", "thins or decomposes"], "HSE06-D3(BJ)": ["has no known fate (its layer's energies and a lone molecule's disagree)", "thins or decomposes", "thins or decomposes"], "ωB97M-V": ["has no known fate (its layer's energies and a lone molecule's disagree)", "thins or decomposes", "thins or decomposes"]}}, "log10_of_the_precursor's_uptake_on_Ru(0001)_over_that_on_La₂O₃": {"without the inhibitor": {"r²SCAN+rVV10": [20.8, 17.8, 15.8], "rev-vdW-DF2": [22.5, 19.3, 17.0], "optB88-vdW": [18.2, 15.7, 14.1], "spread": [4.3, 3.6, 2.9]}}, "at_250_C": {"the inhibitor": "By r²SCAN+rVV10, on Ru(0001) the inhibitor stays unless it decomposes, and on La₂O₃ it thins or decomposes. On Ru(0001) one more molecule would still lower the free energy, by about 0.2 eV, so a real layer may be denser, and may block better. On Ru(0001) no rate is given for the layer's loss by heat. On La₂O₃ heat removes a better-held molecule of the layer in very roughly 10^-5 s (C₆H₆N* + H* → aniline, +1.4 eV). What that leaves can differ from the calculated gap. By rev-vdW-DF2, on La₂O₃ it has no known fate (its layer's energies and a lone molecule's disagree). The film's own surface is like Ru(0001), so in this model further doses of the inhibitor would fare on the film as they do there.", "without the inhibitor": "By r²SCAN+rVV10, on Ru(0001) the precursor binds by 3.2 eV and stays, and is assumed to be taken up at every collision, which is an upper limit, as any barrier on its way in is left out. On Ru(0001) its bound state already has a bond far longer than in the gas, and so is partly reacted. On La₂O₃ the precursor is taken up by reacting (O–H* + Ru(EtCp)₂ → O–Ru(EtCp)* + EtCpH), at under 10^-10 s⁻¹. Its calculated uptake is at least tenfold faster on Ru(0001) by all 3 methods."}}}